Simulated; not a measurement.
{"formula": "Fe2V3O8", "space_group": "Cmc2_1", "property": "band gap and magnetic moments under pressure", "method": {"name": "r²SCAN+U (U = 2.5 eV on Fe and 1 eV on V), from cells of slightly less and more volume with the shape and atoms relaxed, at 0 K", "program": "dft", "known_error": "In our tests of r²SCAN on nine mostly stiff crystals without moments, the gap's dE/d ln V was on average 1.0 eV from the measured one and its dE/dP 7 meV per GPa, though a soft crystal's error per GPa can be many times that, and those tests say nothing of a magnet's slopes."}, "notes": ["The remaining notes are on the crystal's structure and ground state.", "In our tests on oxides, the gap in r²SCAN with a U missed measured ones by 0.5 eV on average, and was about as often too wide as too narrow.", "r²SCAN+U can choose the wrong magnetic order, or give one to a crystal that really has none.", "With a U, an order of the d orbitals can distort a crystal far more than it really does."], "caution": "Some of these results are doubtful; see the notes after them.", "structure": {"cell": {"a": 5.958, "b": 9.959, "c": 9.265}, "sites": [["Fe", "4a", 0, 0.1669, 0], ["Fe", "4a", 0, 0.172, 0.3951], ["V", "4a", 0, 0.3468, 0.7209], ["V", "8b", 0.2454, 0.4212, 0.2095], ["O", "4a", 0, 0.0125, 0.8426], ["O", "4a", 0, 0.1741, 0.6021], ["O", "4a", 0, 0.3302, 0.1176], ["O", "4a", 0, 0.494, 0.8291], ["O", "8b", 0.224, 0.2438, 0.8444], ["O", "8b", 0.2498, 0.0827, 0.1063]], "relaxed_in": "r²SCAN+U (U = 2.5 eV on Fe and 1 eV on V)", "starting_structure": "a calculated one from the Materials Project"}, "values": {"gap_slope_with_pressure_meV_per_GPa": null, "gap_slope_with_log_volume_eV": null, "least_direct_gap_slope_with_log_volume_eV": null, "log_moment_slope_with_log_volume": 0.13, "hydrostatic_bulk_modulus_GPa": 167}, "ground_state": {"method": "r²SCAN+U", "program": "dft", "energy_above_hull_meV_per_atom": 20, "band_gap_eV": 0.73, "magnetic_order": "antiferromagnetic"}, "notes_on_the_results": {"notes": ["With 2% less and more volume (steps of 0.02 in ln V), and the shape and atoms relaxed, in the same magnetic order, the pressure changes by +3.50 and −3.17 GPa, which is a bulk modulus of 167 GPa. Each 1% of volume changes a by 0.21%, b by 0.34% and c by 0.45%.", "The r²SCAN+U gap changes by +38 meV when squeezed and by −19 meV when stretched. Those make no single slope. The squeezed side alone gives a dE/d ln V of −1.91 eV and the stretched side −0.97, and neither counts as a result.", "The least direct gap changes by +41 meV when squeezed and by −21 meV when stretched. Those make no single slope. The squeezed side alone gives a dE/d ln V of −2.05 eV and the stretched side −1.03, and neither counts as a result.", "The integral of the spin density's size, which is 1.09 μB per atom, changes by −0.26% when squeezed and by +0.25% when stretched, so d ln m/d ln V is 0.13.", "Its elastic constants didn't settle whether the structure is mechanically stable, and these results are for it with its symmetry kept.", "The remaining notes are on the crystal's structure and ground state.", "The crystal's relaxation began in space group P6_3mc with 26 atoms in the primitive cell, and didn't keep that symmetry."]}, "run_times": {"this_property": ["r²SCAN+U relaxation in a fixed cell, 6 runs (26 atoms, 144 k-points, spin-polarised): from 38 s (1 step) to 4.4 min (8 steps) on 16 vCPUs (AMD EPYC), summing to 14 min.", "r²SCAN+U single point with band energies, 3 runs (26 atoms, 144 k-points, spin-polarised): from 57 s (bands at 71 k-points) to 1.7 min (bands at 39 k-points) on 16 vCPUs, summing to 3.6 min.", "Together these used 4.6 vCPU-hours."]}}